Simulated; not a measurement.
{"formula": "Mg2Rh5SiB2", "space_group": "P4/mbm", "property": "Bader charges", "method": {"name": "r²SCAN, with Bader's analysis of the density", "program": "our DFT code", "known_error": "In our tests on over 100 crystals, our DFT code's and VASP's mean charges of an element differed by 0.01 e in the median, and by about 0.3 e at most, in perchlorates, where our DFT code's match a calculation with all the electrons."}, "notes": ["A Bader charge is not an oxidation state: in a salt it's usually smaller, and in an alloy it also counts how the atoms share the space.", "Our own script averages the atoms' charges, and gives any maximum of the density on a bond between two like atoms of a non-metal or metalloid to those atoms.", "Electrons between the atoms, as in an electride, count as an atom's unless the density has a maximum there."], "values": {"mean_charges_e": {"Mg": 1.64, "Rh": -0.75, "Si": 0.63, "B": -0.07}, "mean_basin_volumes_Å3": {"Mg": 5.2, "Rh": 17.5, "Si": 10.9, "B": 7.4}}, "structure": {"cell": {"a": 9.26, "c": 2.883}, "sites": [["Mg", "4g", 0.1746, 0.6746, 0], ["Rh", "2c", 0, 0.5, 0.5], ["Rh", "8j", 0.072, 0.2093, 0.5], ["Si", "2a", 0, 0, 0], ["B", "4g", 0.3742, 0.8742, 0]], "relaxed_in": "r²SCAN", "starting_structure": "a calculated one from the Open Quantum Materials Database"}, "ground_state": {"method": "r²SCAN", "program": "our DFT code", "energy_above_hull_meV_per_atom": 0, "magnetic_order": "none"}, "run_times": {"this_property": ["Our DFT code, r²SCAN single point with Bader charges (20 atoms, 352 k-points): 22 s on 16 vCPUs (AMD EPYC)."]}}